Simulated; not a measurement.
{"formula": "CaFe2O4", "space_group": "Pnma", "property": "dielectric response", "method": {"name": "r²SCAN+U (U = 2.5 eV on Fe) finite displacements for the vibrations and the Born charges, by forces and Berry phases, and HSE06 perturbation theory for the electronic permittivity, at 0 K, in its magnetic order", "program": "dft", "known_error": "In our tests of this method on magnetic insulators in which HSE06 gave a value, most of them with a U, the electronic permittivity was typically 5% from the measured one (12 crystals, whose mean errors reached 10%), and the static one typically 7% (15, many measured at room temperature, whose mean errors reached 21%)."}, "notes": ["Perturbation theory here doesn't take r²SCAN with spin, so the electronic permittivity is HSE06's, on the same structure.", "The indices and the reflectance, at normal incidence, hold well below the gap and above the vibrations, and the polarisability is by Clausius and Mossotti's relation. A single permittivity is a mean over directions, and the single index and the reflectance follow from the mean electronic permittivity. The principal indices are listed lowest first, and the birefringence is their spread.", "Tensors have x along a and y in the plane of a and b, and a Born tensor is that of the atom at its site's listed position, with a row for each direction of the field. An element's sites are numbered in the structure's order.", "The listed frequencies are harmonic, at Γ and transverse, with each degenerate set given once. Stability away from Γ wasn't calculated.", "The remaining notes are on the crystal's structure and ground state.", "In our tests on oxides, the gap in r²SCAN with a U missed measured ones by 0.5 eV on average, and was about as often too wide as too narrow.", "r²SCAN+U can choose the wrong magnetic order, or give one to a crystal that really has none."], "values": {"static_permittivity": 20.7, "electronic_permittivity": 5.09, "ionic_permittivity": 15.6, "refractive_index": 2.26, "principal_refractive_indices": [2.205, 2.276, 2.286], "birefringence": 0.081, "reflectance_below_the_gap": 0.149, "electronic_polarisability_Å3_per_formula_unit": 10.3, "static_permittivity_tensor": [[17.9, 0, 0], [0, 25.7, 0], [0, 0, 18.5]], "electronic_permittivity_tensor": [[4.86, 0, 0], [0, 5.23, 0], [0, 0, 5.18]], "born_charges_e": [{"site": "Ca", "mean": 2.53, "tensor": [[2.76, 0, 0.01], [0, 2.3, 0], [0.07, 0, 2.53]]}, {"site": "Fe1", "mean": 3.67, "tensor": [[3.02, 0, -0.16], [0, 4.01, 0], [-0.14, 0, 3.99]]}, {"site": "Fe2", "mean": 3.67, "tensor": [[3.42, 0, -0.49], [0, 4.21, 0], [-0.42, 0, 3.39]]}, {"site": "O1", "mean": -2.42, "tensor": [[-2.15, 0, 0.01], [0, -2.63, 0], [0.19, 0, -2.48]]}, {"site": "O2", "mean": -2.5, "tensor": [[-3.0, 0, -0.03], [0, -2.66, 0], [-0.07, 0, -1.85]]}, {"site": "O3", "mean": -2.47, "tensor": [[-2.17, 0, -0.03], [0, -2.66, 0], [-0.15, 0, -2.57]]}, {"site": "O4", "mean": -2.48, "tensor": [[-1.87, 0, 0.52], [0, -2.56, 0], [0.48, 0, -3.01]]}], "infrared_active_frequencies_cm-1": [119, 124, 124, 149, 169, 172, 221, 226, 253, 265, 287, 293, 306, 308, 315, 319, 336, 345, 346, 368, 373, 402, 411, 435, 450, 469, 536, 552, 585, 613, 625, 629], "permittivity_that_each_adds": [0.01, 0.56, 0.03, 0.05, 0.54, 0.02, 0.02, 0.23, 2.25, 1.08, 0.0, 4.99, 0.18, 0.02, 0.01, 0.14, 2.28, 0.02, 0.56, 1.32, 0.38, 0.04, 0.39, 0.07, 0.32, 0.07, 0.0, 0.03, 0.0, 0.0, 0.0, 0.01], "other_optical_frequencies_cm-1": [97, 118, 120, 121, 130, 142, 152, 161, 164, 166, 173, 179, 187, 206, 219, 254, 268, 275, 287, 296, 297, 301, 306, 308, 315, 329, 346, 351, 368, 377, 378, 380, 390, 390, 398, 398, 410, 412, 416, 438, 451, 455, 513, 521, 578, 584, 598, 640, 646], "highest_polar_longitudinal_frequency_cm-1": 663}, "measured": ["Measured: highest zone-centre phonon 661 cm⁻¹ (single crystal, 20 K, polarized Raman scattering).", "Measured: highest zone-centre phonon 654 cm⁻¹ (single crystal, 300 K, polarized Raman scattering)."], "structure": {"cell": {"a": 9.228, "b": 3.021, "c": 10.714}, "sites": [["Ca", "4c", 0.2437, 0.25, 0.1545], ["Fe", "4c", 0.0664, 0.25, 0.3877], ["Fe", "4c", 0.082, 0.25, 0.895], ["O", "4c", 0.0822, 0.25, 0.5737], ["O", "4c", 0.2927, 0.25, 0.8367], ["O", "4c", 0.3803, 0.25, 0.5244], ["O", "4c", 0.4759, 0.25, 0.2825]], "relaxed_in": "r²SCAN+U (U = 2.5 eV on Fe)", "starting_structure": "a calculated one from the Materials Project"}, "ground_state": {"method": "r²SCAN+U", "program": "dft", "energy_above_hull_meV_per_atom": 0, "magnetic_order": "ferrimagnetic"}, "notes_on_the_results": {"notes": ["Of the 15.6 that the ions add to the mean permittivity, 4.99 comes from the vibration at 293 cm⁻¹ (kinetic energy 75% O, 13% Fe and 12% Ca), 2.28 from that at 336 cm⁻¹ (62% O and 36% Fe) and 2.25 from that at 253 cm⁻¹ (46% O, 35% Ca and 19% Fe). The lowest vibration that adds 0.1 or more is at 124 cm⁻¹ (86% Fe), and adds 0.56. The polar vibrations' mean frequency, weighted by what each adds and taken over inverse squares, is 267 cm⁻¹.", "The lowest optical vibration's kinetic energy is 84% Fe and 11% O, and the highest one's 90% O.", "The structure's symmetry forbids piezoelectricity.", "For comparison, the crystal was relaxed again and calculated wholly in PBEsol, with a U of 3.5 eV on Fe. Its volume there is 0.9% smaller. Its gap on the k-mesh is then 1.28 eV. That gives a mean electronic permittivity of 6.79 and a static one of 25.2, with the lowest vibration at 90 cm⁻¹. That relaxation, and any run in PBEsol with phonons or Berry phases, count in this record's times, but not in its values.", "The remaining notes are on the crystal's structure and ground state.", "Its opposed Fe moments are equal, as in an antiferromagnet, and it counts as ferrimagnetic only because no symmetry relates their sites."]}, "run_times": {"this_property": ["r²SCAN+U finite-difference Γ-point phonons with their ground state (28 atoms, 60 k-points, spin-polarised): 8.2 min on 16 vCPUs (AMD EPYC).", "r²SCAN+U single point with Berry-phase polarisation, 29 runs (28 atoms, 120 k-points, spin-polarised): 23 to 72 s each on 16 vCPUs, summing to 23 min.", "HSE06 single point (28 atoms, 20 k-points, spin-polarised): 54 s on 16 vCPUs (AMD EPYC).", "HSE06 DFPT permittivity and Born charges with their ground state (28 atoms, 20 k-points, further k-points of its own for the field's response, spin-polarised): 10 min on 32 vCPUs (AMD EPYC).", "PBEsol+U single point (28 atoms, 32 k-points, spin-polarised): 23 s on 4 vCPUs (AMD EPYC).", "PBEsol+U single point (28 atoms, 132 k-points, spin-polarised): 20 s on 16 vCPUs (AMD EPYC).", "PBEsol+U relaxation (28 atoms, 32 k-points, spin-polarised, 5 steps): 14 s on 16 vCPUs (AMD EPYC).", "PBEsol+U single point with band energies, 2 runs (28 atoms, 132 k-points, spin-polarised): 23 s (bands at 16 k-points) and 38 s (bands at 76 k-points) on 16 vCPUs (AMD EPYC).", "PBEsol+U DFPT Γ-point phonons, permittivity and Born charges with their ground state (28 atoms, 84 k-points, further k-points of its own for the field's response, spin-polarised): 5.0 min on 16 vCPUs (AMD EPYC).", "Together these used 16 vCPU-hours."]}}